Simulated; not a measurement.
{"formula": "BaSr(CN2)I2", "space_group": "Cm", "property": "relaxed structure and formation energy", "method": {"name": "r²SCAN+rVV10", "program": "dft"}, "notes": ["A learned potential took the relaxation's first steps, and DFT finished it. No distortion of lower symmetry was looked for, except any that an order of spins or orbitals brings, so the crystal may be unstable against one.", "The values with spin–orbit coupling rest on a further run, with no atom moved. All the others leave it out.", "The hull is built from a list of measured and predicted phases of these elements, in the same method. Most of those were relaxed by a learned potential and then loosely by DFT, which in a few left the potential's cell as it was.", "A label such as N1 counts that element's sites, in the structure's order.", "Our list of phases has no other structure of this formula, so none was compared.", "The gap in r²SCAN+rVV10 is typically 20 to 30% too narrow, by our tests."], "structure": {"cell": {"a": 10.506, "b": 4.608, "c": 8.066, "beta": 95.81}, "sites": [["Ba", "2a", 0, 0, 0], ["Sr", "2a", 0.3539, 0, 0.6161], ["C", "2a", 0.6725, 0, 0.7977], ["N", "2a", 0.5619, 0, 0.8364], ["N", "2a", 0.783, 0, 0.7584], ["I", "2a", 0.0455, 0, 0.474], ["I", "2a", 0.3087, 0, 0.1688]], "relaxed_in": "r²SCAN+rVV10", "before_relaxation": {"source": "a calculated one from the Open Quantum Materials Database", "space_group": "Cm", "cell": {"a": 10.492, "b": 4.599, "c": 8.272, "beta": 95.75}, "sites": [["Ba", "2a", 0, 0, 0], ["Sr", "2a", 0.3559, 0, 0.6176], ["C", "2a", 0.6735, 0, 0.7936], ["N", "2a", 0.562, 0, 0.8318], ["N", "2a", 0.7853, 0, 0.7559], ["I", "2a", 0.044, 0, 0.4646], ["I", "2a", 0.3079, 0, 0.1651]]}}, "values": {"formation_energy_eV_per_atom": -1.429, "energy_above_hull_meV_per_atom": 48, "cohesive_energy_eV_per_atom": 4.91, "band_gap_eV": 4.0, "gap_is_direct": false, "least_direct_gap_eV": 4.22, "density_g_per_cm3": 4.43, "volume_Å3_per_atom": 27.75, "magnetic_order": "none", "formation_energy_with_spin_orbit_eV_per_atom": -1.421, "band_gap_with_spin_orbit_eV": 3.96, "least_direct_gap_with_spin_orbit_eV": 4.12, "dimensions_of_bonding": 3, "is_polar": true, "nearest_neighbours_Å": {"C–N": 1.23, "Sr–N": 2.67, "Ba–N": 2.77, "Sr–I": 3.33, "Ba–I": 3.39}, "neighbours": {"Ba": "3 N (2 at 2.77 and 1 at 2.85 Å) and 4 I (1 at 3.39, 2 at 3.43 and 1 at 3.80 Å) [1 more I at 4.32 Å]", "Sr": "3 N (1 at 2.67 and 2 at 2.71 Å) and 4 I (1 at 3.33, 2 at 3.34 and 1 at 3.59 Å)", "C": "2 N at 1.23 Å (180° apart)", "N1": "1 C at 1.23 Å, 1 Sr at 2.67 Å and 2 Ba at 2.77 Å", "N2": "1 C at 1.23 Å, 2 Sr at 2.71 Å and 1 Ba at 2.85 Å", "I1": "3 Sr (1 at 3.33 and 2 at 3.34 Å) and 1 Ba at 3.80 Å", "I2": "3 Ba (1 at 3.39 and 2 at 3.43 Å) and 1 Sr at 3.59 Å"}, "shortest_distances_of_other_pairs_Å": {"Sr–C": 3.41, "Ba–C": 3.44}, "lowest_mixture_of_other_formulas": [{"formula": "SrCN2", "space_group": "Pnma", "share_of_atoms": 0.571, "formation_energy_eV_per_atom": -1.014, "structure_is_from": "the Materials Project"}, {"formula": "BaI2", "space_group": "Pnma", "share_of_atoms": 0.429, "formation_energy_eV_per_atom": -2.096, "structure_is_from": "the Materials Project"}], "energy_above_that_mixture_meV_per_atom": 48}, "notes_on_the_results": {"notes": ["Through its 3 N and 4 I, Ba shares edges with 2 Ba and 5 Sr, and corners with 4 Ba. Through its 3 N and 4 I, Sr shares edges with 5 Ba and 2 Sr, and corners with 4 Sr. That count leaves out C.", "The formation energy is relative to bcc Ba, fcc Sr (ferromagnetic in r²SCAN+rVV10, unlike the real metal; the moments lower that metal by about 8 meV per Sr atom), graphite, N₂ molecules and solid I₂.", "No moments survive from a start with parallel spins.", "The band gap is indirect, from the zone-boundary point k = (1, 0, −0.5) to the zone-boundary point k = (1, 0, 0). The least direct gap lies at the zone-boundary point k = (1, 0, 0). Here k is in the reciprocal axes of the conventional cell."], "on_the_method": {"known_error": "On compounds with a large volume per atom in our tests, it missed measured formation enthalpies by 0.06 eV per atom and volumes by 1.7% on average. Its competing phases and elements may have used any of our builds. Put on one zero, their energies agreed within 0.13 meV per atom in nine of ten, but about one magnetic run in fifty ended in another state."}}, "run_times": {"relaxation_and_ground_state": ["The learned potential PET-MAD, first guess at the structure, which DFT may not use (7 atoms): 11 s on 4 vCPUs (AMD EPYC).", "r²SCAN+rVV10 single point, 3 runs (7 atoms): from 9 s (30 k-points) to 26 s (200 k-points) on 4 vCPUs (Intel Xeon), summing to 58 s.", "r²SCAN+rVV10 relaxation (7 atoms, 60 k-points, 7 steps): 27 s on 4 vCPUs (Intel Xeon).", "r²SCAN+rVV10 single point with band energies (7 atoms, 60 k-points, bands at 106 k-points): 15 s on 16 vCPUs (Intel Xeon).", "r²SCAN+rVV10 single point with band energies (7 atoms, 60 k-points, bands at 19 k-points): 12 s on 4 vCPUs (Intel Xeon).", "r²SCAN+rVV10+SOC single point with band energies (7 atoms, 30 k-points, bands at 11 k-points): 14 s on 16 vCPUs (Intel Xeon).", "Together these used 15 vCPU-minutes."]}}